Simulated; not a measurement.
{"film": "amorphous In–Zn oxide (In:Zn = 1:5)", "defect": "one added H", "method": "Plane-wave PAW DFT in VASP 6.6.1, with the potentials In_d, Ga_d_GW, Zn, O and H, at 450 eV, in a periodic amorphous cell of about 72 metal atoms, made self-consistent at the one k-point (¼, ¼, ¼). Each run begins with a rough one in PBEsol, which in a charged cell gives a BRMIX warning, as it starts from neutral atoms. Every run is a single point at a structure that r²SCAN relaxed in our DFT code, in a cell that a learned potential had quenched. A defect's structure is a minimum from a search about one site. It needn't be the lowest there, nor its charge the stable one. The cell has one defect for about 100 O, and a uniform background cancels any charge. Its O are matched to the perfect film's by the least movement, which also names any vacant site, and a distance from the defect is from the nearest of that site and its H. r²SCAN and LAK are meta-GGAs, and HSE06 is a screened hybrid. A quadrupole coupling, as NMR sees it, is C_Q = eQV_zz/h, where V_zz is the largest principal value in size of the electric field gradient at the nucleus, with the atoms at rest and no spin. η is that tensor's asymmetry, from 0 to 1, and near 1 the sign of C_Q means little. Q is 2.85783 for ²H, −25.58 for ¹⁷O, 772 for ¹¹⁵In, 107 for ⁷¹Ga and 122 for ⁶⁷Zn, in mb (Pyykkö, Mol. Phys. 116, 1328, 2018), the last good to 8%. The cores are frozen, so their polarisation is left out. The atoms described are any H, any hydroxyl's O, the nearest metal to any H on metal and, where electrons are trapped, the nearby metal or pair of metals whose spheres gain most s electrons in r²SCAN. Beside an H, those must also match the metals that hold the electrons in our DFT code. If that leaves no O or no metal, the most changed one is added, which is that within 4 Å whose 1s level the defect moves most, up or down. In, Ga and Zn count as bonded to O within 2.65, 2.35 and 2.5 Å, and to H within 2.45, 2.2 and 2.25, and H to O within 1.3.", "film's_making": "The film is modelled by 6 cubic, periodic and stoichiometric cells of 150 atoms, with no surface and no hydrogen of their own. A learned potential cooled each from a melt, at 30 K/ps from 1,900 to 700 K, at no pressure. Most compositions were cooled more slowly, but those like this one then tend to crystallise. 2 more of this film's cells were dropped for beginning to crystallise. r²SCAN relaxed the cells to zero pressure, though a cube keeps a shear stress of about 1 GPa, and aged them: it put a vacancy (neutral, and +2) or a proton at each O, or a hydride beside each metal atom, relaxed, undid that and relaxed again, and kept any form that was over 0.04 eV lower with no O–O or metal–metal bond. A wider search can still find lower ones. A sputtered or ALD film isn't made so, and its structure may differ.", "known_errors": "Against PySCF's r²SCAN with all electrons in 11 small molecules, the gradients at In, Ga and Zn were on average 10 to 12% too small with the usual potentials, and 2 to 4% with semicore ones, which free the next s and p shells. With either they were about 4% too small at O, and 3% too large at H. In four cells of amorphous InGaZnO₄, semicore potentials raised In's by 10%, Ga's by 9% and Zn's by 4%. No value here is corrected for that. In five defects' cells with the usual potentials, a cutoff of 600 eV or four k-points moved an element's in r²SCAN by under 1% on average. No larger cell was tried, and no second code has repeated a film.", "lab_check": "Against seven measured couplings of Zn, Ga and O in crystalline oxides and hydroxides, r²SCAN's median miss was 20%, which misses our bar of 15%, LAK's 20% and HSE06's 18%. r²SCAN's were 20 to 26% too small at three Ga, 43% at the one Zn, and up to 17% too large at three O. With semicore potentials, which we tried afterwards, its median miss was 18%. We found none at In or H, or in a film.", "series": "Quadrupole couplings: added H atoms in amorphous In–Zn oxide (In:Zn = 1:5)", "cell": {"name": "cell 6, site 103", "atoms_with_no_defect": "In12 Zn60 O78", "side_Å": 12.22, "film's_density_g/cm³": 5.92}, "charge": "−1", "hydrogen_is": "a hydroxyl", "atoms_within_4_Å_of_the_defect_or_described_below,_by_their_numbers_in_this_cell,_xyz_in_Å": "H 150: 0.00 0.00 0.00; O 103: -0.79 -0.26 -0.52; O 115: 0.50 1.64 0.69; Zn 68: -1.23 1.89 -0.32; Zn 12: -1.73 -1.73 0.47; Zn 56: -0.33 -0.68 -2.38; Zn 20: 1.70 1.58 -1.01; In 11: -0.26 0.99 2.59; Zn 71: 2.70 -0.52 0.71; O 142: 1.70 -0.14 2.32; O 111: 0.87 -2.15 -1.86; O 91: -0.36 -2.55 1.50; O 136: 2.77 0.01 -1.18; Zn 13: 0.94 -2.89 -0.03; O 121: -2.22 0.94 1.86; O 137: 0.23 2.57 -1.80; Zn 14: 0.92 -1.86 2.87; O 102: -3.05 1.42 -1.16; O 93: 2.48 -2.47 1.05; Zn 27: 1.85 2.90 1.49; Zn 45: -3.45 -0.50 -1.47; O 83: -3.59 -1.23 0.41; O 116: -2.21 -1.19 -2.92; Zn 41: 2.72 -1.58 -2.31; O 122: 0.02 0.30 -3.98; Zn 16: 0.47 2.85 4.27", "about_this_form": ["In r²SCAN this form's highest filled level lies over the conduction edge or within 0.3 eV of it, so in a larger cell the band may take its electrons.", "Its H is bonded as at charge +1, and metals nearby trap the two further electrons. Except in Ga-rich films with no In, such forms nearly always lie over their site's form at +1 in HSE06, even with the Fermi level at the conduction edge.", "The film doesn't go back once this defect is undone, so its changes include a lasting rearrangement."], "nuclei": [{"nucleus": "²H of atom 150", "is": "a hydroxyl's H", "neighbours_(and_how_many_O_each_metal_has)": "nearest O at 0.976 and 1.85 Å; its O has Zn at 1.96 Å (4 O), Zn at 2.00 Å (4 O), Zn at 2.21 Å (5 O)", "C_Q_MHz": {"r²SCAN": 0.258, "LAK": 0.257, "HSE06": 0.259}, "η": {"r²SCAN": 0.05, "LAK": 0.06, "HSE06": 0.06}}, {"nucleus": "¹⁷O of atom 103", "is": "a hydroxyl's O", "neighbours_(and_how_many_O_each_metal_has)": "Zn at 1.96 Å (4 O), Zn at 2.00 Å (4 O), Zn at 2.21 Å (5 O); H at 0.976 Å", "from_the_defect_Å": 0.98, "in_the_perfect_film": "Zn at 2.00 Å (4 O), Zn at 2.04 Å (4 O), Zn at 2.05 Å (4 O), In at 2.26 Å (5 O)", "moved_from_there_Å": 0.53, "in_the_perfect_film_in_r²SCAN": {"C_Q_MHz": 4.11, "η": 0.3}, "C_Q_MHz": {"r²SCAN": -5.57, "LAK": -5.89, "HSE06": -5.61}, "η": {"r²SCAN": 0.68, "LAK": 0.62, "HSE06": 0.68}}, {"nucleus": "¹¹⁵In of atom 11", "is": "a metal with a share of the trapped electrons", "neighbours": "O at 2.09, 2.15, 2.22 and 2.27 Å; nearest metal Zn at 2.61 Å", "from_the_defect_Å": 2.78, "in_the_perfect_film": "O at 2.02, 2.10, 2.12, 2.19 and 2.26 Å; nearest metal Zn at 2.94 Å", "moved_from_there_Å": 0.66, "s_electrons_gained_in_r²SCAN": 0.12, "in_the_perfect_film_in_r²SCAN": {"C_Q_MHz": -284, "η": 0.36}, "C_Q_MHz": {"r²SCAN": -138, "LAK": -154, "HSE06": -157}, "η": {"r²SCAN": 0.91, "LAK": 0.75, "HSE06": 0.76}}, {"nucleus": "⁶⁷Zn of atom 16", "is": "a metal with a share of the trapped electrons", "neighbours": "O at 2.01, 2.08 and 2.15 Å; nearest metal In at 2.61 Å", "from_the_defect_Å": 5.16, "in_the_perfect_film": "O at 1.96, 1.99, 2.12, 2.19 and 2.23 Å; nearest metal Zn at 2.85 Å", "moved_from_there_Å": 0.3, "s_electrons_gained_in_r²SCAN": 0.09, "in_the_perfect_film_in_r²SCAN": {"C_Q_MHz": -19.8, "η": 0.94}, "C_Q_MHz": {"r²SCAN": -15.4, "LAK": -15.7, "HSE06": -15.8}, "η": {"r²SCAN": 0.07, "LAK": 0.12, "HSE06": 0.15}}], "other_atoms_within_4_Å": {"columns": "the atom (and its neighbours), its distance from the defect in Å, C_Q in MHz in the perfect film in r²SCAN, the same here in r²SCAN, LAK and HSE06, and η here in r²SCAN", "rows": ["O 115 (InZn3, was In2Zn2) 1.85 -2.45 2.84 2.66 2.89 0.16", "Zn 68 (5 O, was 4 O) 2.28 21.9 -18.4 -19.1 -19.1 0.83", "Zn 12 (4 O) 2.49 30.8 26.9 27.4 27.6 0.91", "Zn 56 (4 O) 2.50 14.7 21.4 21.8 21.8 0.94", "Zn 20 (4 O, was 3 O) 2.53 51.4 -24.3 -24.5 -25.4 0.98", "Zn 71 (4 O) 2.84 26.1 24.4 24.9 25.0 0.84", "O 142 (InZn3) 2.88 2.16 2.43 2.38 2.44 0.99", "O 111 (Zn4) 2.98 2.72 -2.87 -2.77 -2.90 0.71", "O 91 (Zn4) 2.98 2.48 2.03 1.93 2.08 0.89", "O 136 (Zn4) 3.01 2.95 2.84 2.74 2.90 0.86", "Zn 13 (4 O) 3.04 12.4 14.6 14.9 14.9 0.46", "O 121 (InZn2) 3.05 4.55 3.47 3.20 3.68 0.16", "O 137 (InZn3) 3.15 1.24 1.25 1.12 1.36 0.79", "Zn 14 (5 O) 3.54 -15.7 11.7 11.9 12.0 0.57", "O 102 (Zn4) 3.56 -2.17 2.70 2.61 2.71 0.41", "O 93 (InZn3) 3.66 -2.41 -2.57 -2.41 -2.73 0.33", "Zn 27 (4 O) 3.75 30.5 -12.1 -12.4 -12.8 0.39", "Zn 45 (4 O) 3.78 -7.8 11.6 11.9 11.6 0.55", "O 83 (Zn4) 3.82 2.39 -2.01 -1.91 -2.07 0.80", "O 116 (Zn4) 3.85 -2.23 -2.90 -2.75 -2.99 0.59", "Zn 41 (4 O) 3.90 14.2 15.4 15.7 15.6 0.27", "O 122 (InZn3) 4.00 -1.59 -1.85 -1.72 -1.94 0.76"]}, "run_times": ["r²SCAN ground state, with core levels and field gradients, in VASP, 2 runs (150 to 151 atoms): 383 to 516 s each on 16 vCPUs (AMD EPYC).", "LAK ground state, with core levels and field gradients, in VASP (151 atoms): 431 s on 16 vCPUs (Intel Xeon).", "HSE06 ground state, with core levels and field gradients, in VASP (151 atoms): 1,590 s on 16 vCPUs (AMD EPYC)."]}